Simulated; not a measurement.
{"formula": "AuHfF6", "space_group": "I4/mmm", "property": "magnetic ground state among collinear orders", "method": {"name": "r²SCAN", "program": "dft", "known_error": "On insulators without a U in our tests, it told rightly whether a magnet has a net moment or is an antiferromagnet in 124 of 135, missed measured ordered moments by 0.4 μB on average, and gave an order to 9 of 22 that really have none. Its competing phases and elements may have used any of our builds. Put on one zero, their energies agreed within 0.13 meV per atom in nine of ten, but about one magnetic run in fifty ended in another state."}, "notes": ["The moments are spins alone, and a site's is that within a sphere whose radius is about 0.4 of its atom's shortest bond.", "A label such as F1 counts that element's sites, in the structure's order.", "The values with spin–orbit coupling rest on a further run, with no atom moved and the spins started along c. All the others leave it out."], "caution": "Some of these results are doubtful; see the notes after them.", "structure": {"cell": {"a": 6.139, "c": 8.225}, "sites": [["Au", "2a", 0, 0, 0], ["Hf", "2b", 0, 0, 0.5], ["F", "4e", 0, 0, 0.2532], ["F", "8h", 0.2714, 0.2714, 0]], "relaxed_in": "r²SCAN", "starting_structure": "a calculated one from the Alexandria database"}, "values": {"magnetic_order": "ferromagnetic", "kind_of_order_is_decided_in_this_method": false, "net_moment_μB_per_formula_unit": 1.0, "magnetisation_T": 0.075, "site_moments_μB": {"Au": 0.61, "F1": 0.07}, "with_spin_orbit": {"sizes_of_spin_moments_μB": {"Au": 0.55}, "net_spin_moment_μB_per_formula_unit": 0.9}, "without_it_on_the_same_k_points": {"sizes_of_spin_moments_μB": {"Au": 0.62}, "net_spin_moment_μB_per_formula_unit": 1.0}}, "ground_state": {"method": "r²SCAN", "program": "dft", "energy_above_hull_meV_per_atom": 157}, "notes_on_the_results": {"notes": ["The lowest orders that were compared lie within 1 meV per magnetic atom of each other, so in this method the crystal would order only below about 10 K, if at all, unless other pairs of spins couple more strongly.", "The crystal's relaxation began in space group Fm-3m with 8 atoms in the primitive cell, and didn't keep that symmetry.", "The magnetic order is undecided, since the lowest states are too close to rank with confidence. One of them has opposed spins and no net moment, and the values are for another.", "This is the lowest state found from 20 collinear starts. With the two compared states relaxed and with the full k-points, the best other state, in which the share of Au–Au pairs that are opposed is all at 5.98 Å, lies within 0.1 meV per Au of it.", "The starting structure's symmetry leaves electrons in a partly filled degenerate level, so strains that split it were tried too, and led to this state.", "Parallel spins gain 176 meV per Au on leaving the crystal's symmetry, under which the electrons share a degenerate level's orbitals equally. That comes from filling some of those orbitals rather than others, together with the distortion, and mostly from the filling if the atoms hardly move.", "Without a U, the gap in r²SCAN of a compound with moments on an open d shell can be several times too narrow."]}}